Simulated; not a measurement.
{"formula": "Sc4TiGa5", "space_group": "P4/mmm", "property": "orbital make-up of the electronic states", "method": {"name": "r²SCAN, with Löwdin's projections of the states", "program": "our DFT code", "known_error": "In our tests on 61 crystals, our DFT code and VASP agreed within 0.05 eV on a centre and 1 point on a share nine times in ten, but another choice of orbitals often changes a share by 10 to 60% of itself, and typically moves a centre by 0.1 eV, or by 0.3 for an early metal's d and 0.7 for a metal's p."}, "notes": ["Our DFT code projects the states on free atoms' orbitals, made orthogonal by Löwdin's method, and our own script averages over energy, so counts and shares are approximate.", "A shell's centre is the mean energy of the middle 80% of its filled states, over all its element's atoms, and its marks are the means around their 10% and 90% points. Its count includes its share of the bonds, so a formally empty shell has one too.", "Energies are from the Fermi level, and states are counted down to −17 eV. A shell may have gaps between its marks, so its centre is a mean and needn't be a level. Weight in a distant band can pull a mark far out, and the centre too.", "Densities of states are of both spins, and are converged to about 5%, except beside narrow peaks and in dips. Those at the Fermi level are averaged over about 0.1 eV, so beside a steep edge they take in its tail.", "The rest of the states lies in shells that aren't named, such as most elements' outer s, or in no orbital, as between the atoms. Most metals' empty p shells aren't projected on, so their neighbours' counts and shares take in part of that weight.", "The d shell of Sc is wide enough to take in part of the neighbours' states, so its weight in the filled states and at the Fermi level can be too high.", "The remaining notes are on the crystal's structure and ground state.", "r²SCAN can give a metal moments that are too large, or that the real one lacks, and can choose the wrong order."], "caution": "The crystal's structure or ground state is in some doubt; see the notes after the results.", "structure": {"cell": {"a": 3.36, "c": 16.018}, "sites": [["Sc", "2g", 0, 0, 0.1901], ["Sc", "2g", 0, 0, 0.3965], ["Ti", "1a", 0, 0, 0], ["Ga", "1d", 0.5, 0.5, 0.5], ["Ga", "2h", 0.5, 0.5, 0.0864], ["Ga", "2h", 0.5, 0.5, 0.2933]], "relaxed_in": "r²SCAN", "starting_structure": "a calculated one from the Alexandria database"}, "values": {"filled_shells": {"Sc 3d": {"electrons_per_atom": 1.9, "centre_eV": -2.06, "lower_mark_eV": -6.0, "upper_mark_eV": -0.4}, "Ti 3d": {"electrons_per_atom": 3.0, "centre_eV": -1.69, "lower_mark_eV": -5.0, "upper_mark_eV": -0.4}, "Ga 4s": {"electrons_per_atom": 1.2, "centre_eV": -6.91, "lower_mark_eV": -8.8, "upper_mark_eV": -3.6}, "Ga 4p": {"electrons_per_atom": 2.4, "centre_eV": -2.93, "lower_mark_eV": -6.7, "upper_mark_eV": -1.0}}, "states_at_the_fermi_level_per_eV_per_atom": 0.35, "mean_states_per_eV_per_atom_in_ranges_from_the_fermi_level": {"−1.5 to 0 eV": 0.49, "−0.3 to 0 eV": 0.36, "0 to 0.3 eV": 0.48, "0 to 1.5 eV": 1.07}, "shares_at_the_fermi_level_percent": {"Sc 3d": 55, "Ti 3d": 18, "Ga 4p": 16, "Ga 4s": 5, "the rest": 6}, "states_at_the_fermi_level_per_eV_per_atom_of_its_element": {"Sc 3d": 0.48, "Ti 3d": 0.61, "Ga 4s": 0.036, "Ga 4p": 0.11}}, "ground_state": {"method": "r²SCAN", "program": "our DFT code", "energy_above_hull_meV_per_atom": 67, "magnetic_order": "antiferromagnetic", "kind_of_order_is_decided_in_this_method": false}, "notes_on_the_results": {"notes": ["Within 1.5 eV of the Fermi level the density of states, per eV and atom and averaged over about 0.1 eV, is highest (1.51) at +0.75 eV. Within 1.5 eV of the Fermi level it is lowest (0.34) at −0.05 eV.", "The remaining notes are on the crystal's structure and ground state.", "The magnetic order is undecided, since the lowest states are too close to rank with confidence."]}, "run_times": {"this_property": ["Our DFT code, r²SCAN single point with density of states (20 atoms, 363 k-points, 1,200-point k-mesh for the density of states, spin-polarised): 83 s on 16 vCPUs (AMD EPYC)."]}}